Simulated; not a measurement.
{"formula": "Ca2Zn5Al3", "space_group": "P-4m2", "property": "relaxed structure and formation energy", "method": {"name": "r²SCAN", "program": "dft", "known_error": "On alloys and other crystals with few anions or none in our tests, it missed measured formation enthalpies by 0.05 eV per atom and volumes by 1.5% on average. Its competing phases and elements may have used any of our builds. Put on one zero, their energies agreed within 0.13 meV per atom in nine of ten, but about one magnetic run in fifty ended in another state."}, "notes": ["A learned potential took the relaxation's first steps, and DFT finished it. No distortion of lower symmetry was looked for, except any that an order of spins or orbitals brings, so the crystal may be unstable against one.", "The hull is built from a list of measured and predicted phases of these elements, in the same method. Most of those were relaxed by a learned potential and then loosely by DFT, which in a few left the potential's cell as it was.", "The states at the Fermi level are averaged over about 0.1 eV.", "A label such as Zn1 counts that element's sites, in the structure's order.", "The formation energy is relative to fcc Ca, hcp Zn and fcc Al.", "Our list of phases has no other structure of this formula, so none was compared."], "structure": {"cell": {"a": 4.223, "c": 10.811}, "sites": [["Ca", "2g", 0, 0.5, 0.2403], ["Zn", "1a", 0, 0, 0], ["Zn", "1b", 0.5, 0.5, 0], ["Zn", "1c", 0.5, 0.5, 0.5], ["Zn", "2g", 0, 0.5, 0.8735], ["Al", "1d", 0, 0, 0.5], ["Al", "2g", 0, 0.5, 0.6436]], "relaxed_in": "r²SCAN", "before_relaxation": {"source": "a calculated one from the Alexandria database", "space_group": "P-4m2", "cell": {"a": 4.165, "c": 11.409}, "sites": [["Ca", "2g", 0, 0.5, 0.2457], ["Zn", "1a", 0, 0, 0], ["Zn", "1b", 0.5, 0.5, 0], ["Zn", "1c", 0.5, 0.5, 0.5], ["Zn", "2g", 0, 0.5, 0.8631], ["Al", "1d", 0, 0, 0.5], ["Al", "2g", 0, 0.5, 0.6417]]}}, "values": {"formation_energy_eV_per_atom": -0.246, "energy_above_hull_meV_per_atom": 76, "cohesive_energy_eV_per_atom": 2.48, "band_gap_eV": 0.0, "states_at_fermi_level_per_eV_per_atom": 0.39, "unenhanced_sommerfeld_coefficient_mJ_per_K2_per_mol_of_atoms": 0.93, "density_g_per_cm3": 4.2, "volume_Å3_per_atom": 19.28, "magnetic_order": "none", "dimensions_of_bonding": 3, "is_polar": false, "nearest_neighbours_Å": {"Zn–Al": 2.48, "Zn–Zn": 2.52, "Al–Al": 2.62, "Ca–Zn": 3.23}, "neighbours": {"Ca": "10 Zn (4 at 3.23, 4 at 3.35 and 2 at 3.51 Å) and 6 Al (4 at 3.24 and 2 at 3.51 Å)", "Zn1 and Zn2": "8 Zn (4 at 2.52 and 4 at 2.99 Å) and 4 Ca at 3.35 Å [distorted cuboctahedron]", "Zn3": "8 Al (4 at 2.62 and 4 at 2.99 Å) and 4 Ca at 3.51 Å [distorted cuboctahedron]", "Zn4": "1 Al at 2.48 Å, 4 Zn at 2.52 Å and 4 Ca at 3.23 Å", "Al1": "4 Al at 2.62 Å, 4 Zn at 2.99 Å and 4 Ca at 3.51 Å [distorted cuboctahedron]", "Al2": "3 Zn (1 at 2.48 and 2 at 2.62 Å), 2 Al at 2.62 Å and 4 Ca at 3.24 Å"}, "lowest_mixture_of_other_formulas": [{"formula": "CaZn2Al2", "space_group": "I4/mmm", "share_of_atoms": 0.75, "formation_energy_eV_per_atom": -0.338, "structure_is_from": "the Materials Project"}, {"formula": "CaZn5", "space_group": "P6/mmm", "share_of_atoms": 0.2, "formation_energy_eV_per_atom": -0.263, "structure_is_from": "the Materials Project"}, {"formula": "CaZn2", "space_group": "Imma", "share_of_atoms": 0.05, "formation_energy_eV_per_atom": -0.318, "structure_is_from": "the Materials Project"}], "energy_above_that_mixture_meV_per_atom": 76}, "notes_on_the_results": {"notes": ["No lower state came from starting with parallel spins."]}, "run_times": {"relaxation_and_ground_state": ["The learned potential PET-MAD, first guess at the structure, which DFT may not use (10 atoms): 15 s on 4 vCPUs (AMD EPYC).", "r²SCAN single point, 5 runs (10 atoms): from 11 s (196 k-points, light settings) to 29 s (196 k-points, spin-polarised, light settings) on 4 vCPUs (Intel Xeon), summing to 1.9 min.", "r²SCAN relaxation (10 atoms, 196 k-points, 5 steps): 19 s on 4 vCPUs (Intel Xeon).", "r²SCAN single point with band energies (10 atoms, 256 k-points, bands at 115 k-points): 9 s on 16 vCPUs (Intel Xeon).", "Together these used 12 vCPU-minutes."]}}